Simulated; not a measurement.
{"formula": "ZnSc5Se4", "space_group": "I4/m", "property": "Bader charges", "method": {"name": "r²SCAN, with Bader's analysis of the density", "program": "our DFT code", "known_error": "In our tests on over 100 crystals, our DFT code's and VASP's mean charges of an element differed by 0.01 e in the median, and by about 0.3 e at most, in perchlorates, where our DFT code's match a calculation with all the electrons."}, "notes": ["A Bader charge is not an oxidation state: in a salt it's usually smaller, and in an alloy it also counts how the atoms share the space.", "Our own script averages the atoms' charges, and gives any maximum of the density on a bond between two like atoms of a non-metal or metalloid to those atoms.", "Electrons between the atoms, as in an electride, count as an atom's unless the density has a maximum there."], "structure": {"cell": {"a": 8.644, "c": 5.466}, "sites": [["Zn", "2a", 0, 0, 0], ["Sc", "2b", 0, 0, 0.5], ["Sc", "8h", 0.0967, 0.2912, 0], ["Se", "8h", 0.1975, 0.5969, 0]], "relaxed_in": "r²SCAN", "starting_structure": "a calculated one from the Alexandria database"}, "values": {"mean_charges_e": {"Zn": -1.86, "Sc": 1.57, "Se": -1.5}, "mean_basin_volumes_Å3": {"Zn": 28.8, "Sc": 11.7, "Se": 29.2}}, "ground_state": {"method": "r²SCAN", "program": "our DFT code", "energy_above_hull_meV_per_atom": 23, "magnetic_order": "none"}, "run_times": {"this_property": ["Our DFT code, r²SCAN single point with Bader charges (10 atoms, 500 k-points): 35 s on 4 vCPUs (AMD EPYC)."]}}